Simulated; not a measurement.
{"formula": "Na2Cr2TiS6", "space_group": "C2/m", "property": "altermagnetism and spin splitting", "method": {"name": "r²SCAN", "program": "dft", "known_error": "Its classing of a given order agreed with a second analysis for all 137 antiferromagnets in our tests, so it is as sure as the calculated order and structure."}, "notes": ["In the calculated order, spins are opposed in all of the Cr–Cr pairs at 3.47 Å and in none at 3.51 Å. The real crystal's pattern can be another.", "The remaining notes are on the crystal's structure and ground state.", "r²SCAN can choose the wrong magnetic order, or give one to a crystal that really has none."], "caution": "The crystal's structure or ground state is in some doubt; see the notes after the results.", "values": {"is_altermagnet": false, "largest_spin_moment_within_a_sphere_μB": 2.72}, "structure": {"cell": {"a": 6.066, "b": 10.448, "c": 6.987, "beta": 106.52}, "sites": [["Na", "4g", 0, 0.1668, 0], ["Cr", "4h", 0, 0.3342, 0.5], ["Ti", "2c", 0, 0, 0.5], ["S", "4i", 0.2675, 0, 0.2967], ["S", "8j", 0.2343, 0.1683, 0.7006]], "relaxed_in": "r²SCAN", "starting_structure": "a calculated one from the Alexandria database"}, "ground_state": {"method": "r²SCAN", "program": "dft", "energy_above_hull_meV_per_atom": 0, "magnetic_order": "antiferromagnetic"}, "notes_on_the_results": {"notes": ["It isn't an altermagnet, since a translation takes one spin's atoms to the other's, which makes the two spins' bands the same at every k-point. None of the orders that were searched is one.", "The remaining notes are on the crystal's structure and ground state.", "Without a U, the gap in r²SCAN of a compound with moments on an open d shell can be several times too narrow."]}}